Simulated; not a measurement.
{"formula": "FeBON", "space_group": "P4/nmm", "property": "magnetocrystalline anisotropy and orbital moments", "method": {"name": "r²SCAN with spin–orbit coupling, in the projected form, by second variation, summed by tetrahedra", "program": "dft", "known_error": "On 20 ferromagnetic metals in our tests, given their measured structures and orders, it had the measured easy direction for 16 and the anisotropy constant within a factor of two for 10, but another order can reverse its sign. r²SCAN has no unique form for spins that can tilt. On 60 random magnets with small cells, in the DFT code but with smearing, older PAW data and coarser k-meshes, the spin–orbit part in its multicollinear form, which we trust less, differed from the projected form's by a median of 21%, and had the other sign for 6. In the projected form, second variation came within 10% of self-consistent runs for 56 of the 58 of those that had both."}, "notes": ["These values belong to the calculated collinear order, which may well not be the real one, and another order would have others.", "In the calculated order, spins are opposed in all of the Fe–Fe pairs at 2.29 Å and in none at 3.23 Å. The real crystal's pattern can be another.", "The anisotropy is for 0 K, and includes the dipolar energy. We haven't tested the orbital moments against measurements.", "The remaining notes are on the crystal's structure and ground state.", "A non-collinear magnetic order, of which none was calculated, may be lower.", "r²SCAN can give a metal moments that are too large, or that the real one lacks, and can choose the wrong order."], "structure": {"origin_choice": 2, "cell": {"a": 3.235, "c": 6.351}, "sites": [["Fe", "2a", 0.75, 0.25, 0], ["B", "2c", 0.25, 0.25, 0.4012], ["O", "2b", 0.75, 0.25, 0.5], ["N", "2c", 0.25, 0.25, 0.1709]], "relaxed_in": "r²SCAN", "starting_structure": "a calculated one from the Open Quantum Materials Database"}, "values": {"anisotropy_constant_MJ_per_m3": -1.14, "anisotropy_energy_meV_per_magnetic_atom": -0.24, "easy_plane_at_right_angles_to": "c", "direction_is_clear_of_the_k_point_error": true, "orbital_moments_μB": {"spins along c": {"Fe": 0.014}, "spins along a": {"Fe": 0.036}}}, "ground_state": {"method": "r²SCAN", "program": "dft", "energy_above_hull_meV_per_atom": 812, "magnetic_order": "antiferromagnetic"}, "notes_on_the_results": {"notes": ["Spin–orbit coupling is added to the collinear state by second variation. In r²SCAN the spin moments within atomic spheres are Fe ±1.98 μB.", "The spins lie in the plane at right angles to c. Along c they cost 0.236 meV per magnetic atom more, so K = −1.14 MJ/m³, to within about 0.06 from the k-points and how they are summed.", "In meV per magnetic atom, the energy along a less that along c is made of −0.271 from spin–orbit coupling in second variation with smearing, −0.004 from removing the smearing and +0.040 from the dipolar fields between the atoms (without a sample's shape). Half the change in each element's spin–orbit energy is Fe −0.263, B +0.000, O +0.000, N +0.002. That splits what two elements cause together equally between them, and would add up to the first part if second order were exact.", "Orbital moments are means over a site's atoms, projected on orthogonalised (Löwdin) atomic orbitals, in second variation, and positive where parallel to the atom's spin.", "The dipolar part is summed over the spin density of the run without spin–orbit coupling. It leaves out each atom's field on itself, taking an atom to be all the points that lie nearest to it. With touching spheres as the atoms, it would be +0.041 meV per magnetic atom, in place of +0.040.", "In its projected form, r²SCAN sees the spin density only along the direction that is being tested, so a tilt of the spins away from that direction has no exchange field.", "The finest k-mesh has 13,824 points. The directions' energies are summed on it by tetrahedra, which have no smearing but converge more slowly with the k-mesh. The density, the spin and orbital moments and the elements' shares have a Gaussian smearing of 0.1 eV. The PAW data and the cutoff, of 594 eV, are the defaults of the DFT code."]}, "run_times": {"this_property": ["r²SCAN single point (8 atoms, 512 k-points, spin-polarised): 13 s on 4 vCPUs (Intel Xeon).", "NumPy and SciPy, dipolar sum over the spin density: 2 s on 4 vCPUs (Intel Xeon).", "r²SCAN single point with force-theorem magnetic anisotropy, continued from the converged state, 2 runs (8 atoms, 512 k-points, spin-polarised): 91 s (4,096-point k-mesh for the non-self-consistent bands) and 3.6 min (13,824-point k-mesh for the non-self-consistent bands) on 4 vCPUs (Intel Xeon).", "Together these used 21 vCPU-minutes."]}}